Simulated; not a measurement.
{"material": "RhTe₂ on ZnO(10-10)", "family": "contacts to zinc oxide and gallium oxide", "design": {"semiconductor": "ZnO", "face": "(10-10)", "contact": "RhTe2"}, "name": "RhTe₂ on ZnO(10-10)", "semiconductor": "ZnO", "semiconductor_face": "(10-10)", "contact": "RhTe2", "contact_structure": "relaxed from COD 1538719", "contact_space_group": "P-3m1", "spin": "none, so any magnetic order is left out", "terminating_element": null, "segregated_element": null, "method": "Periodic cells of alternating semiconductor and contact, each with two interfaces and its own orientation of the contact, which takes the strain. The learned potential PET-MAD chose each cell's endings and arrangement. Our DFT code then relaxed all but the semiconductor's middle in r²SCAN (PAW, 480 eV). A barrier joins r²SCAN's Fermi level to the bulk's HSE06 band edges through the electrostatic potential in that middle, with spin–orbit coupling in the valence edge. It and the interface energy are means of the cell's two interfaces. The interface energy is against the bulk semiconductor and the strained contact, whose strain energy is the learned potential's, at the chemical potentials given, which are in the middle of any range that is left free, and against the pure element for any added atoms. That with no reservoir has each cell at the potentials that favour it least, of those that the two crystals allow. A relaxation has settled once its forces are under 0.12 eV/Å and the next step promises under 0.03 eV, or once they are under 0.35 eV/Å and two steps have gained under 0.03 eV.", "check_against_measurements": {"summary": "This method failed its comparison with measurements on such contacts. Against published electron barriers of 28 contacts on ZnO and β-Ga₂O₃, it was 0.57 eV off (root mean square), and 0.28 eV too low on average. The difference between two contacts was 0.75 eV off, which is worse than the 0.25 eV of predicting none, as it makes barriers vary with the metal far more than measured ones do. Compounds and interface energies are unchecked. That comparison came before the search was made to favour stoichiometric faces, and a rerun of most of its cases was still worse than predicting none. The calculated gaps of ZnO and β-Ga₂O₃ are only 2.50 and 4.19 eV, against a measured 3.35 (as quoted in Allen's thesis, University of Canterbury, 2008) and 4.88 (as quoted by Mock et al., Physical Review B 96, 245205, 2017), so hole barriers are probably too low. So these values are this method's, and aren't known to be a real contact's.", "properties": {}}, "notes": ["with one cell, the barrier is that of the arrangement found, and another search could give a different one", "every interface is clean and at 0 K; the search lets the outer 3 to 4 Å of each crystal mix, which for a reactive metal can take up most or all of the contact, as that may be only 11 Å thick", "the search is short and can miss the lowest arrangement, and the barriers have no image lowering or band bending", "the k-mesh is shifted to leave out the zone's centre, so states at a band's very edge aren't sampled; a negative barrier means that the Fermi level lies in the band, and its size is rough", "VASP supplied the band edges' small steps from the k-mesh to the true extrema, and the spin–orbit shift", "in choosing the cells, any more or less O than a stoichiometric face has was priced at whichever end of the semiconductor's range of chemical potentials favours it least"], "electron_barrier_eV": 0.72, "hole_barrier_eV": 1.78, "hse06_band_gap_eV": 2.5, "interface_energy_J_per_m2": 0.96, "interface_energy_with_no_reservoir_J_per_m2": 0.96, "values_are": "means over the cells", "cells_without_a_result": 0, "barrier_standard_error_eV": 0.27, "barrier_standard_error_is": "from the 0.27 eV by which such a contact's cells usually scatter", "chemical_potentials_against_the_elements_eV": {"Zn": -1.64, "O": -1.64, "Rh": -0.65, "Te": -0.33}, "cells": [{"contact_face": "(0001)", "contact_strains_percent": [6.2, -5.0], "area_angstrom2": 67.7, "formula": "O64Rh15Te30Zn64", "electron_barrier_eV": 0.72, "hole_barrier_eV": 1.78, "interface_energy_J_per_m2": 0.96, "k_mesh": [4, 4, 1], "largest_force_eV_per_angstrom": 0.082, "relaxation_settled": true, "thickest_mixed_layer_angstrom": 0.0, "contact_atoms": 45, "contact_atoms_over_3.6_angstrom_from_the_semiconductors": 35, "structure_from_the_learned_potential": {"lattice_angstrom": [[-6.478, 0.0, 0.0], [-3.239, -10.451, 0.0], [-2.0, -3.516, 39.288]], "species": ["Te", "Te", "Te", "Te", "Te", "Rh", "Rh", "Rh", "Rh", "Rh", "Te", "Te", "Te", "Te", "Te", "O", "Zn", "O", "Zn", "O", "O", "Zn", "Zn", "Zn", "Zn", "Zn", "O", "O", "Zn", "O", "O", "Zn", "Zn", "O", "O", "O", "O", "Zn", "Zn", "O", "O", "O", "Zn", "O", "Zn", "Zn", "Zn", "Zn", "O", "Zn", "O", "Zn", "O", "Zn", "O", "Zn", "O", "Zn", "O", "Zn", "O", "Zn", "O", "Zn", "O", "Zn", "O", "Zn", "O", "Zn", "O", "Zn", "O", "Zn", "O", "Zn", "O", "Zn", "O", "Zn", "O", "Zn", "O", "Zn", "O", "Zn", "O", "Zn", "O", "Zn", "O", "Zn", "O", "Zn", "O", "Zn", "O", "Zn", "O", "Zn", "O", "Zn", "O", "Zn", "O", "Zn", "O", "Zn", "O", "Zn", "O", "Zn", "Zn", "Zn", "O", "Zn", "O", "O", "O", "Zn", "Zn", "O", "O", "O", "O", "Zn", "Zn", "O", "O", "O", "O", "Zn", "Zn", "Zn", "Zn", "Zn", "Zn", "O", "O", "Zn", "O", "Zn", "O", "Te", "Te", "Te", "Te", "Te", "Rh", "Rh", "Rh", "Rh", "Rh", "Te", "Te", "Te", "Te", "Te", "Te", "Te", "Te", "Te", "Te", "Rh", "Rh", "Rh", "Rh", "Rh", "Te", "Te", "Te", "Te", "Te"], "cartesian_positions_angstrom": [[-2.588, -0.782, -15.534], [-5.813, -7.015, -15.519], [-5.832, -2.821, -15.498], [-9.077, -9.072, -15.488], [-2.599, -4.93, -15.433], [-6.78, -9.142, -14.19], [-0.342, -0.723, -14.156], [-6.79, -4.918, -14.148], [-3.567, -2.819, -14.089], [-3.586, -7.015, -14.058], [-7.751, -7.042, -12.884], [-4.56, -0.684, -12.817], [-1.283, -2.82, -12.803], [-4.56, -4.896, -12.753], [-4.581, -9.174, -12.717], [-8.11, -7.212, -10.254], [-1.608, 0.008, -10.236], [-1.642, -1.906, -10.238], [-4.853, -5.283, -10.136], [-4.878, -7.183, -10.156], [-4.884, -2.059, -10.15], [-4.843, -0.164, -10.105], [-8.098, -5.364, -9.91], [-3.265, -7.85, -9.39], [-6.481, -7.848, -9.379], [-3.228, -2.591, -9.373], [-6.48, -9.82, -9.352], [-3.21, -9.824, -9.35], [-6.532, -2.592, -9.368], [-6.479, -4.578, -9.308], [-3.231, -4.574, -9.29], [-3.23, -0.011, -7.454], [-6.481, -0.012, -7.453], [-3.231, -7.214, -7.473], [-6.494, -7.21, -7.467], [-3.234, -1.982, -7.456], [-6.496, -1.983, -7.453], [-6.467, -5.239, -7.408], [-3.251, -5.243, -7.399], [-8.095, -9.827, -6.542], [-4.856, -9.811, -6.542], [-1.619, -4.594, -6.524], [-4.863, -2.592, -6.552], [-4.861, -4.581, -6.516], [-4.862, -7.83, -6.557], [-8.102, -7.847, -6.537], [-1.627, -2.608, -6.528], [-1.619, -5.227, -4.654], [-8.097, -7.205, -4.667], [-4.859, -5.226, -4.649], [-4.858, -7.205, -4.676], [-8.097, -10.45, -4.666], [-4.858, -1.977, -4.668], [-4.858, -10.443, -4.667], [-1.62, -1.971, -4.659], [-3.239, -7.831, -3.74], [-3.239, -9.811, -3.74], [-6.478, -7.831, -3.74], [-6.478, -9.811, -3.74], [-6.478, -2.605, -3.74], [-6.478, -4.585, -3.74], [-3.239, -2.605, -3.74], [-3.239, -4.585, -3.74], [-6.478, -5.218, -1.87], [-6.478, -7.198, -1.87], [-3.239, -5.218, -1.87], [-3.239, -7.198, -1.87], [-6.478, -10.444, -1.87], [-3.239, -1.973, -1.87], [-3.239, -10.444, -1.87], [-6.478, -1.973, -1.87], [-8.097, -7.831, -0.935], [-8.097, -9.811, -0.935], [-4.858, -7.831, -0.935], [-4.858, -9.811, -0.935], [-4.858, -2.605, -0.935], [-4.858, -4.585, -0.935], [-1.619, -2.605, -0.935], [-1.619, -4.585, -0.935], [-4.858, -5.218, 0.935], [-4.858, -7.198, 0.935], [-1.619, -5.218, 0.935], [-8.097, -7.198, 0.935], [-4.858, -10.444, 0.935], [-1.619, -1.973, 0.935], [-8.097, -10.444, 0.935], [-4.858, -1.973, 0.935], [-6.478, -7.831, 1.87], [-6.478, -9.811, 1.87], [-3.239, -7.831, 1.87], [-3.239, -9.811, 1.87], [-3.239, -2.605, 1.87], [-3.239, -4.585, 1.87], [-6.478, -2.605, 1.87], [-6.478, -4.585, 1.87], [-3.239, -5.218, 3.74], [-3.239, -7.198, 3.74], [-6.478, -5.218, 3.74], [-6.478, -7.198, 3.74], [-3.239, -10.444, 3.74], [-6.478, -1.973, 3.74], [-6.478, -10.444, 3.74], [-3.239, -1.973, 3.74], [-4.858, -7.836, 4.666], [-4.858, -9.814, 4.67], [-8.097, -7.828, 4.669], [-8.097, -9.808, 4.658], [-1.619, -2.61, 4.651], [-1.62, -4.589, 4.675], [-4.858, -2.612, 4.654], [-4.858, -4.59, 4.666], [-4.853, 0.01, 6.527], [-4.855, -5.229, 6.536], [-8.095, -5.212, 6.556], [-1.619, -1.961, 6.515], [-1.616, 0.028, 6.556], [-4.86, -1.976, 6.523], [-8.099, -7.192, 6.542], [-4.86, -7.209, 6.542], [-3.228, -2.621, 7.4], [-6.49, -2.618, 7.407], [-3.22, -9.813, 7.455], [-6.463, -4.589, 7.466], [-6.487, -9.812, 7.458], [-3.249, -4.592, 7.471], [-3.235, -7.841, 7.455], [-6.486, -7.84, 7.456], [-3.254, -1.948, 9.288], [-6.479, -1.95, 9.303], [-3.269, -7.2, 9.35], [-6.477, -7.195, 9.35], [-6.429, 0.035, 9.369], [-6.483, -5.223, 9.377], [-3.258, 0.036, 9.374], [-3.218, -5.224, 9.386], [-4.863, -2.74, 9.904], [-4.875, -7.984, 10.117], [-4.84, -9.88, 10.143], [-1.608, -4.55, 10.151], [-1.629, -2.649, 10.14], [-4.851, -4.588, 10.254], [-8.11, -7.812, 10.239], [-8.081, -9.732, 10.258], [-8.323, -6.498, 12.71], [-1.867, -2.219, 12.744], [-5.143, -0.13, 12.794], [-5.104, -8.453, 12.814], [-5.143, -4.371, 12.866], [-2.836, -4.341, 14.046], [-2.861, -0.14, 14.074], [-6.109, -2.249, 14.117], [-2.844, -8.496, 14.148], [-6.121, -6.455, 14.177], [-3.829, -2.261, 15.419], [-0.592, -0.159, 15.483], [-3.827, -6.399, 15.486], [-7.089, -4.335, 15.513], [-7.076, -8.555, 15.526], [-8.093, -6.374, 18.285], [-4.85, -4.282, 18.275], [-1.615, -2.19, 18.283], [-4.852, -0.093, 18.278], [-4.85, -8.459, 18.287], [-9.066, -8.467, 19.649], [-5.829, -6.371, 19.638], [-2.592, -4.287, 19.64], [-5.83, -2.194, 19.633], [-2.591, -0.101, 19.639], [-3.569, -6.372, 21.006], [-6.806, -4.282, 20.997], [-3.567, -2.192, 20.994], [-0.331, -0.111, 21.003], [-6.804, -8.46, 21.001]]}, "structure_relaxed_in_r2scan": {"lattice_angstrom": [[-6.478, 0.0, 0.0], [-3.239, -10.451, 0.0], [-2.125, -3.653, 39.259]], "species": ["Te", "Te", "Te", "Te", "Te", "Rh", "Rh", "Rh", "Rh", "Rh", "Te", "Te", "Te", "Te", "Te", "O", "Zn", "O", "Zn", "O", "O", "Zn", "Zn", "Zn", "Zn", "Zn", "O", "O", "Zn", "O", "O", "Zn", "Zn", "O", "O", "O", "O", "Zn", "Zn", "O", "O", "O", "Zn", "O", "Zn", "Zn", "Zn", "Zn", "O", "Zn", "O", "Zn", "O", "Zn", "O", "Zn", "O", "Zn", "O", "Zn", "O", "Zn", "O", "Zn", "O", "Zn", "O", "Zn", "O", "Zn", "O", "Zn", "O", "Zn", "O", "Zn", "O", "Zn", "O", "Zn", "O", "Zn", "O", "Zn", "O", "Zn", "O", "Zn", "O", "Zn", "O", "Zn", "O", "Zn", "O", "Zn", "O", "Zn", "O", "Zn", "O", "Zn", "O", "Zn", "O", "Zn", "O", "Zn", "O", "Zn", "O", "Zn", "Zn", "Zn", "O", "Zn", "O", "O", "O", "Zn", "Zn", "O", "O", "O", "O", "Zn", "Zn", "O", "O", "O", "O", "Zn", "Zn", "Zn", "Zn", "Zn", "Zn", "O", "O", "Zn", "O", "Zn", "O", "Te", "Te", "Te", "Te", "Te", "Rh", "Rh", "Rh", "Rh", "Rh", "Te", "Te", "Te", "Te", "Te", "Te", "Te", "Te", "Te", "Te", "Rh", "Rh", "Rh", "Rh", "Rh", "Te", "Te", "Te", "Te", "Te"], "cartesian_positions_angstrom": [[-2.615, -0.783, -15.556], [-5.846, -7.009, -15.496], [-5.871, -2.86, -15.499], [-9.075, -9.083, -15.499], [-2.614, -4.933, -15.452], [-6.758, -9.16, -14.189], [-0.337, -0.716, -14.174], [-6.806, -4.915, -14.112], [-3.568, -2.82, -14.118], [-3.577, -7.016, -14.073], [-7.75, -7.066, -12.911], [-4.549, -0.694, -12.841], [-1.289, -2.794, -12.848], [-4.543, -4.891, -12.772], [-4.553, -9.173, -12.734], [-8.11, -7.207, -10.294], [-1.606, 0.001, -10.23], [-1.641, -1.91, -10.234], [-4.852, -5.276, -10.141], [-4.88, -7.173, -10.156], [-4.887, -2.059, -10.123], [-4.845, -0.166, -10.108], [-8.1, -5.362, -9.913], [-3.266, -7.846, -9.4], [-6.483, -7.844, -9.383], [-3.228, -2.592, -9.362], [-6.48, -9.819, -9.352], [-3.208, -9.821, -9.347], [-6.535, -2.593, -9.35], [-6.481, -4.583, -9.304], [-3.229, -4.578, -9.282], [-3.23, -0.01, -7.458], [-6.48, -0.01, -7.455], [-3.228, -7.213, -7.48], [-6.498, -7.21, -7.472], [-3.233, -1.977, -7.446], [-6.499, -1.978, -7.441], [-6.467, -5.24, -7.409], [-3.251, -5.244, -7.4], [-8.094, -9.826, -6.541], [-4.856, -9.808, -6.544], [-1.618, -4.594, -6.521], [-4.863, -2.593, -6.55], [-4.861, -4.582, -6.516], [-4.861, -7.828, -6.563], [-8.103, -7.847, -6.539], [-1.628, -2.61, -6.521], [-1.619, -5.229, -4.654], [-8.098, -7.205, -4.668], [-4.859, -5.227, -4.65], [-4.858, -7.205, -4.681], [-8.097, -10.451, -4.667], [-4.859, -1.977, -4.667], [-4.858, -10.442, -4.67], [-1.62, -1.969, -4.655], [-3.239, -7.831, -3.74], [-3.239, -9.811, -3.74], [-6.478, -7.831, -3.74], [-6.478, -9.811, -3.74], [-6.478, -2.605, -3.74], [-6.478, -4.585, -3.74], [-3.239, -2.605, -3.74], [-3.239, -4.585, -3.74], [-6.478, -5.218, -1.87], [-6.478, -7.198, -1.87], [-3.239, -5.218, -1.87], [-3.239, -7.198, -1.87], [-6.478, -10.444, -1.87], [-3.239, -1.973, -1.87], [-3.239, -10.444, -1.87], [-6.478, -1.973, -1.87], [-8.097, -7.831, -0.935], [-8.097, -9.811, -0.935], [-4.858, -7.831, -0.935], [-4.858, -9.811, -0.935], [-4.858, -2.605, -0.935], [-4.858, -4.585, -0.935], [-1.619, -2.605, -0.935], [-1.619, -4.585, -0.935], [-4.858, -5.218, 0.935], [-4.858, -7.198, 0.935], [-1.619, -5.218, 0.935], [-8.097, -7.198, 0.935], [-4.858, -10.444, 0.935], [-1.619, -1.973, 0.935], [-8.097, -10.444, 0.935], [-4.858, -1.973, 0.935], [-6.478, -7.831, 1.87], [-6.478, -9.811, 1.87], [-3.239, -7.831, 1.87], [-3.239, -9.811, 1.87], [-3.239, -2.605, 1.87], [-3.239, -4.585, 1.87], [-6.478, -2.605, 1.87], [-6.478, -4.585, 1.87], [-3.239, -5.218, 3.74], [-3.239, -7.198, 3.74], [-6.478, -5.218, 3.74], [-6.478, -7.198, 3.74], [-3.239, -10.444, 3.74], [-6.478, -1.973, 3.74], [-6.478, -10.444, 3.74], [-3.239, -1.973, 3.74], [-4.858, -7.837, 4.668], [-4.858, -9.815, 4.67], [-8.097, -7.828, 4.671], [-8.096, -9.806, 4.655], [-1.619, -2.612, 4.652], [-1.619, -4.59, 4.678], [-4.858, -2.615, 4.654], [-4.858, -4.591, 4.667], [-4.849, 0.006, 6.522], [-4.851, -5.231, 6.538], [-8.092, -5.212, 6.56], [-1.616, -1.963, 6.516], [-1.614, 0.026, 6.556], [-4.858, -1.978, 6.521], [-8.097, -7.192, 6.543], [-4.859, -7.211, 6.543], [-3.225, -2.625, 7.401], [-6.488, -2.622, 7.409], [-3.214, -9.812, 7.446], [-6.457, -4.591, 7.467], [-6.486, -9.812, 7.453], [-3.247, -4.594, 7.474], [-3.233, -7.843, 7.458], [-6.484, -7.844, 7.458], [-3.248, -1.956, 9.284], [-6.469, -1.959, 9.302], [-3.258, -7.206, 9.351], [-6.474, -7.203, 9.351], [-6.419, 0.03, 9.356], [-6.473, -5.227, 9.38], [-3.249, 0.029, 9.37], [-3.206, -5.228, 9.392], [-4.854, -2.75, 9.904], [-4.866, -7.99, 10.116], [-4.829, -9.883, 10.123], [-1.596, -4.546, 10.147], [-1.622, -2.651, 10.142], [-4.841, -4.596, 10.274], [-8.103, -7.827, 10.242], [-8.075, -9.746, 10.263], [-8.324, -6.483, 12.733], [-1.873, -2.21, 12.765], [-5.126, -0.083, 12.862], [-5.115, -8.435, 12.839], [-5.129, -4.367, 12.907], [-2.823, -4.333, 14.076], [-2.84, -0.121, 14.101], [-6.083, -2.221, 14.098], [-2.857, -8.454, 14.172], [-6.114, -6.442, 14.199], [-3.796, -2.244, 15.436], [-0.542, -0.15, 15.494], [-3.799, -6.381, 15.523], [-7.037, -4.281, 15.509], [-7.047, -8.527, 15.539], [-8.142, -6.417, 18.293], [-4.882, -4.295, 18.261], [-1.651, -2.224, 18.31], [-4.891, -0.107, 18.277], [-4.901, -8.462, 18.293], [-9.107, -8.493, 19.653], [-5.854, -6.363, 19.627], [-2.614, -4.327, 19.634], [-5.841, -2.206, 19.615], [-2.605, -0.104, 19.624], [-3.583, -6.394, 20.99], [-6.804, -4.274, 20.97], [-3.553, -2.203, 20.946], [-0.335, -0.136, 20.995], [-6.815, -8.459, 20.952]]}}], "run_times": ["structure search with the learned potential PET-MAD (173 atoms): 937 s on 16 vCPUs (AMD EPYC).", "r²SCAN relaxation in our DFT code (173 atoms): 143 s on 16 vCPUs (AMD EPYC).", "r²SCAN single point in our DFT code (173 atoms): 1,103 s on 16 vCPUs (AMD EPYC)."]}